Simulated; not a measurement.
{"formula": "Mn3Pd12Zn", "space_group": "P4/mmm", "property": "altermagnetism and spin splitting", "method": {"name": "r²SCAN", "program": "dft", "known_error": "Its classing of a given order agreed with a second analysis for all 137 antiferromagnets in our tests, so it is as sure as the calculated order and structure."}, "notes": ["The remaining notes are on the crystal's structure and ground state.", "r²SCAN can give a metal moments that are too large, or that the real one lacks, and can choose the wrong order."], "caution": "The crystal's structure or ground state is in some doubt; see the notes after the results.", "values": {"is_altermagnet": false, "largest_spin_moment_within_a_sphere_μB": 4.19}, "structure": {"cell": {"a": 3.898, "c": 15.544}, "sites": [["Mn", "1a", 0, 0, 0], ["Mn", "2g", 0, 0, 0.2515], ["Pd", "1c", 0.5, 0.5, 0], ["Pd", "1d", 0.5, 0.5, 0.5], ["Pd", "2h", 0.5, 0.5, 0.2509], ["Pd", "4i", 0, 0.5, 0.1257], ["Pd", "4i", 0, 0.5, 0.3765], ["Zn", "1b", 0, 0, 0.5]], "relaxed_in": "r²SCAN", "starting_structure": "a calculated one from the Alexandria database"}, "ground_state": {"method": "r²SCAN", "program": "dft", "energy_above_hull_meV_per_atom": 15, "magnetic_order": "antiferromagnetic", "kind_of_order_is_decided_in_this_method": false}, "notes_on_the_results": {"notes": ["In the calculated order, spins are parallel out to 6.76 Å, and opposed in all of the Mn2–Mn2 pairs at 7.72 Å and in none of the Mn1–Mn1 pairs at 7.80 Å. An element's sites are numbered as they come in the structure. The real crystal's pattern can be another.", "It isn't an altermagnet, since a translation takes one spin's atoms to the other's, which makes the two spins' bands the same at every k-point. None of the orders that were searched is one.", "The remaining notes are on the crystal's structure and ground state.", "The magnetic order is undecided, since the lowest states are too close to rank with confidence."]}}